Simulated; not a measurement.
{"property": "capture of carriers at a defect's level", "host": "4H-SiC", "formula": "SiC", "space_group": "P6_3mc", "defect": "P on a site of C next to vanadium (V, which isn't a vacancy) on a site of Si", "symbol": "P_C–V_Si", "level": "(+1/0)", "lies_on": "the quasi-cubic site of C and the quasi-cubic site of Si", "series": ["Capture at the levels of P_C–V_Si in 4H-SiC", "Capture at the (+1/0) level of P_C in 4H-SiC, alone and with a neighbouring defect", "Capture at the (+1/0) level of V_Si in 4H-SiC, alone and with a neighbouring defect"], "method": "Every value is calculated by DFT, and not measured, in our plane-wave PAW DFT code. Each is under its method's name: the screened hybrid HSE06; DD-r²SCAN, which is r²SCAN with a share of 1/ε∞ = 0.151 of unscreened exact exchange; the middle-range hybrid HISS; or plain r²SCAN, whose gap is too narrow. The cell has 160 sites, on r²SCAN's lattice, with a shifted 2×2×2 k-mesh and smooth cutoffs centred on 390 eV (HSE06, DD-r²SCAN, HISS and r²SCAN). Each charge's start came from a search of many sites, shapes and spins in r²SCAN and HSE06, on an earlier build. HSE06 relaxed those starts. To find two states that a downhill path joins, one charge's structure is then given the other charge and relaxed. Each method relaxed both states at those spins, and followed each along the line through the minima, with closed shells kept unpolarised. Lower electronic states were searched for at both minima's structures, and not at the other points. The points take a looser SCF tolerance than the default, which moved a test's energy by under 0.2 meV. Where the carrier leaves its orbital on the defect, the difference of the two curves is extended as a straight line. Levels have Kumagai and Oba's correction (Phys. Rev. B 89, 195205), and count from that method's own band edges. The ions beyond the cell are added, as a second vibration that a point charge displaces, to the relaxation energies, Huang–Rhys factors, light, barriers and cross-sections. Cross-sections follow Alkauskas, Yan and Van de Walle (Phys. Rev. B 90, 075202), on each method's anharmonic curves. All take HSE06's electron–phonon coupling with the bands within 26 meV of the edge, uncorrected for the cell's charge, and a point charge's Sommerfeld factor at HSE06's harmonic mean mass. That analysis is by our own code. There is no spin–orbit coupling, dispersion term, vibrational entropy or narrowing of the gap by vibrations.", "lab_check": {"result": "This kind missed most of the marks that were set before it was compared with measurements. Only its levels passed. The figures are HSE06's, mostly for Si, Ge and GaN, and no gate oxide or silicon nitride was checked.", "levels": "Passed in HSE06 and DD-r²SCAN, and missed in the other two. 55 of 57 were found, and missed by 0.13 eV on average (10% of the gap), and by up to 0.67. DD-r²SCAN's missed by 0.13, HISS's by 0.18 and r²SCAN's by 0.28. Differences within a host missed by 0.14 eV, which is 90% of their mean size, though those over 0.2 eV had the right sign in 93% of pairs. The only three in oxides (Ga₂O₃ and ZnO) were all about 0.4 eV too shallow (34 to 71% of their depth). HSE06's gaps of GaN and AlN are 8% too narrow, and the other hybrids' 5 to 16% too wide. Oxides' gaps may be further off.", "relaxation_energies": "Missed. 20 were too large by 0.17 eV on average (53% of the measured mean), as an offset and not a factor, and the other hybrids' were larger still. In GaN about 0.07 eV of that comes from how the measured ones are defined. Changes within a host were good to 28%, and those over 0.1 eV had the right sign in 96% of pairs. Ten phonon energies were 37% too low, largely as they leave out the ions beyond the cell.", "light": "Missed. All 16 energies were too low, by 0.45 eV on average (17%; DD-r²SCAN's missed by 12% and HISS's by 11%) and by up to 1.3 in ZnO, though changes over 0.2 eV within a host all had the right sign. Ten widths in GaN were within 11% on average, but their order was unreliable.", "cross_sections": "Missed badly. 30 of 44 got a value. The 16 that release under three times their relaxation energy were off by a median factor of 10, and by up to 10⁵. The other 14 were off by a median factor of about 6,000, and by up to 10¹⁰ or more, nearly all too low, as were all 7 at attractive centres.", "barriers": "Missed. The cross-sections' own had a value for only 11, which missed by 0.02 eV on average, or as much as their size. Of the 16 classical barriers on the curves, 8 were under 0.1 eV, and the rest were 0.12 to 2.3 eV. So a high barrier or a small cross-section here doesn't show that the real capture is slow."}, "known_error": "A random sample, of 69 levels of 25 defects, was repeated in HSE06 in a cell about twice as large, at one k-point. In gaps over 2 eV the levels moved by 0.3% of the gap on average, the relaxation energies by 1.5% of their mean and the barriers by 5% of theirs. In narrower gaps those were 1.3%, 7% and 27%, the last mostly in a few cases. Cross-sections typically moved under twofold, but at worst by over 10⁵ (in Ge). By the later, fuller set of those repeats, about one in nine distances between the minima, and one in seven Huang–Rhys factors, moved by 10% or more. Searching 26 crossings in all coordinates changed their barriers by about 20% of their mean, and lowered 5 by over 0.1 eV. In a small cell, VASP's HSE06 repeated 172 sums of the two relaxation energies to 0.3% of their mean in the wider gaps, and to 0.5% in the narrower. In one more it ended in another electronic state, and was 55% higher. A barrier that rests on an extended curve is rough. Searching 61 defects again, with three times the random moves, found a lower state at 7 of their 183 stable charges (4%).", "definitions": "Q is the mass-weighted distance along the straight line from the higher charge's minimum (x = 0) to the lower's (x = 1). A charge's relaxation energy is its energy at the other's structure above its own minimum. Its phonon energy is from the cell's curvature along Q about that minimum, and its Huang–Rhys factor counts the phonons in its relaxation. A barrier on the curves is the least classical energy at which the two states meet, with the carrier at its band's edge. Tunnelling or a crossing off the line can make a real activation energy far lower, and a repulsive centre's field adds to it. Marcus's is (released − λ)²/4λ, for the mean relaxation energy λ, where the two are within twofold. A capture is inverted if it releases more than the final charge's relaxation energy. Light's energies are vertical ones, between the level and that band's edge. They're given where they lie in the gap and both charges keep the carrier on the defect, and don't show that it glows. A width is at half height, for a Gaussian. It takes one vibration along the line for all those in the cell, and so is narrower than they would give wherever soft and stiff ones both take part. A cross-section is for direct capture by many phonons alone, into one final structure, and is the coefficient over √(3kT/m), with the density-of-states mass. It leaves out capture through excited or hydrogen-like states, other vibrations, Auger capture and light, so a real one can be far larger. The carrier is taken to be in its band, though many oxides trap holes by themselves. A host's atom between the sites, with an empty site beside it, has sometimes just swung aside by about 1 Å, with its bonds whole. A small v is a vacancy.", "band_gap_eV": {"HSE06": 3.14, "DD-r²SCAN": 3.5, "HISS": 3.68, "r²SCAN": 2.61}, "level_above_valence_band_eV": {"HSE06": 1.51, "DD-r²SCAN": 1.6, "HISS": 1.57, "r²SCAN": 1.26}, "distance_between_the_minima_u½Å": {"HSE06": 0.79, "DD-r²SCAN": 0.78, "HISS": 0.81, "r²SCAN": 0.74}, "longest_move_of_an_atom_Å": {"HSE06": 0.08, "DD-r²SCAN": 0.08, "HISS": 0.08, "r²SCAN": 0.07}, "part_of_each_relaxation_energy_from_ions_beyond_the_cell_eV": 0.09, "states": [{"charge": 1, "net_spin_μB": 1, "structure_in_HSE06": "One P lies on a 4-fold site of C, with 3 Si at 2.17 to 2.18 Å and 1 V at 2.31 Å. One V lies 0.65 Å from a 4-fold site of Si, with 4 C at 1.89 to 2.40 Å, 1 P at 2.31 Å and 1 Si at 2.63 Å. Those two atoms are 2.31 Å apart.", "relaxation_energy_eV": {"HSE06": 0.37, "DD-r²SCAN": 0.37, "HISS": 0.41, "r²SCAN": 0.33}, "phonon_energy_meV": {"HSE06": 62, "DD-r²SCAN": 63, "HISS": 65, "r²SCAN": 61}, "Huang_Rhys_factor": {"HSE06": 5.3, "DD-r²SCAN": 5.2, "HISS": 5.7, "r²SCAN": 4.7}}, {"charge": 0, "net_spin_μB": 2, "structure_in_HSE06": "One P lies on a 4-fold site of C, with 3 Si at 2.15 to 2.16 Å and 1 V at 2.28 Å. One V lies 0.59 Å from a 4-fold site of Si, with 4 C at 1.99 to 2.47 Å and 1 P at 2.28 Å. Those two atoms are 2.28 Å apart.", "relaxation_energy_eV": {"HSE06": 0.39, "DD-r²SCAN": 0.39, "HISS": 0.44, "r²SCAN": 0.35}, "phonon_energy_meV": {"HSE06": 63, "DD-r²SCAN": 64, "HISS": 66, "r²SCAN": 63}, "Huang_Rhys_factor": {"HSE06": 5.5, "DD-r²SCAN": 5.5, "HISS": 6.0, "r²SCAN": 4.9}}], "electron_capture": {"reaction": "P_C–V_Si(+1) + e⁻ → P_C–V_Si(0)", "centre": "attractive", "energy_released_eV": {"HSE06": 1.63, "DD-r²SCAN": 1.91, "HISS": 2.11, "r²SCAN": 1.35}, "barrier_rests_on_an_extended_curve_in": "HSE06", "Marcus's_barrier_eV": {"HSE06": 1.03, "DD-r²SCAN": 1.52, "HISS": 1.68, "r²SCAN": 0.75}, "emitted_light_eV": {"HSE06": 1.24, "DD-r²SCAN": 1.51, "HISS": 1.68, "r²SCAN": 1.0}, "its_width_at_0_K_eV": {"HSE06": 0.41, "DD-r²SCAN": 0.42, "HISS": 0.44, "r²SCAN": 0.39}, "absorbed_light_that_frees_the_carrier_eV": {"HSE06": 2.01, "DD-r²SCAN": 2.28, "HISS": 2.52, "r²SCAN": 1.68}, "doubts_on_the_cross_section": "In HSE06 the capture releases over three times its relaxation energy, where one vibration gives far too little, and other routes usually take over. The coupling is that of one of several orbitals of nearly the same energy, so the carrier's own may differ. An attractive centre often captures much faster through its hydrogen-like states.", "direct_multiphonon_cross_section_at_300_K_cm²": {"HSE06": 4.3e-20, "DD-r²SCAN": 4.9e-22, "HISS": 9.3e-23, "r²SCAN": 8.6e-19}, "its_range_among_the_hybrids_in_decades": 2.7, "in_HSE06": {"coupling_eV_per_u½Å": 0.022, "coupling_taken_at": "P_C–V_Si(0)", "Sommerfeld_factor_at_300_K": 9.5, "coefficient_at_300_K_cm³_per_s": 8.5e-13, "cross_section_cm²": {"150 K": 4.4e-20, "450 K": 8.3e-20}, "its_activation_energy_near_300_K_eV": 0.02}}, "hole_capture": {"reaction": "P_C–V_Si(0) + h⁺ → P_C–V_Si(+1)", "centre": "neutral", "energy_released_eV": {"HSE06": 1.51, "DD-r²SCAN": 1.6, "HISS": 1.57, "r²SCAN": 1.26}, "barrier_rests_on_an_extended_curve_in": "HSE06, DD-r²SCAN, HISS and r²SCAN", "Marcus's_barrier_eV": {"HSE06": 0.82, "DD-r²SCAN": 0.97, "HISS": 0.77, "r²SCAN": 0.62}, "emitted_light_eV": {"HSE06": 1.13, "DD-r²SCAN": 1.23, "HISS": 1.16, "r²SCAN": 0.93}, "its_width_at_0_K_eV": {"HSE06": 0.39, "DD-r²SCAN": 0.39, "HISS": 0.41, "r²SCAN": 0.37}, "absorbed_light_that_frees_the_carrier_eV": {"HSE06": 1.9, "DD-r²SCAN": 1.99, "HISS": 2.01, "r²SCAN": 1.61}, "doubts_on_the_cross_section": "In HSE06 the capture releases over three times its relaxation energy, where one vibration gives far too little, and other routes usually take over.", "direct_multiphonon_cross_section_at_300_K_cm²": {"HSE06": 2.2e-20, "DD-r²SCAN": 5e-21, "HISS": 3.3e-20, "r²SCAN": 3e-19}, "its_range_among_the_hybrids_in_decades": 0.8, "in_HSE06": {"coupling_eV_per_u½Å": 0.022, "coupling_taken_at": "P_C–V_Si(+1)", "Sommerfeld_factor_at_300_K": 1.0, "coefficient_at_300_K_cm³_per_s": 2e-13, "cross_section_cm²": {"150 K": 1.8e-20, "450 K": 4.6e-20}, "its_activation_energy_near_300_K_eV": 0.03}}, "agreement_between_methods": {"the_level_lies": {"in the gap's lower half": "HSE06, DD-r²SCAN, HISS and r²SCAN"}, "the_lower_barrier_on_the_curves_is": {"neither, within 0.05 eV or both too high": "HSE06 and r²SCAN", "the hole's": "DD-r²SCAN and HISS"}, "the_electron's_capture_is": {"inverted": "HSE06, DD-r²SCAN, HISS and r²SCAN"}, "the_hole's_capture_is": {"inverted": "HSE06, DD-r²SCAN, HISS and r²SCAN"}, "range_of_λ_among_the_hybrids_as_percent_of_its_mean": 11}, "atoms_in_HSE06": {"orbital_that_takes_the_carrier": "By Löwdin's projections at x = 0.5 and one k-point, which can make like atoms differ, it has 78% on V1 (mostly d), and 1% on the half of the atoms that is furthest from the defect.", "bonds_and_near_distances_that_change_most_Å_from_+1_to_0": ["C1–V1 1.893 → 1.993", "C4–V1 2.396 → 2.469", "Si4–C1 1.908 → 1.840", "Si4–V1 2.631 → 2.695", "C1–Si5 1.869 → 1.837", "C1–Si6 1.870 → 1.837"], "columns": "atom | place at x = 0, in Å from the defect's middle | move to x = 1, in Å | moments at x = 0 and 1, in μB | Bader charges likewise", "nearest_atoms": ["P1 | -0.02 -0.01 1.16 | -0.01 -0.01 0.03 | 0.01 0.05 | -1.84 -1.91", "V1 | 0.02 0.01 -1.16 | -0.05 -0.03 0.06 | 0.90 1.63 | 1.58 1.45", "C1 | 1.66 0.96 -1.16 | 0.04 0.02 -0.05 | -0.03 0.02 | -2.49 -2.68", "C2 | -1.71 0.94 -1.19 | -0.04 0.03 -0.02 | 0.01 0.02 | -2.57 -2.68", "C3 | -0.04 -1.95 -1.19 | 0.00 -0.05 -0.02 | 0.01 0.02 | -2.57 -2.68", "Si1 | -0.03 1.96 2.06 | 0.00 -0.01 0.00 | 0.01 0.01 | 2.79 2.78", "Si2 | 1.68 -1.00 2.06 | 0.00 0.01 0.00 | 0.00 0.01 | 2.79 2.78", "Si3 | -1.74 -1.00 2.05 | 0.00 0.00 0.01 | 0.00 0.01 | 2.78 2.78", "C4 | -0.04 -0.02 -3.55 | 0.01 0.01 -0.02 | 0.01 0.02 | -2.78 -2.81", "Si4 | 1.58 0.91 -3.07 | 0.01 0.00 0.02 | 0.00 0.03 | 2.83 2.86", "Si5 | 1.53 2.70 -0.50 | 0.01 -0.03 -0.01 | 0.00 0.01 | 2.88 2.88", "Si6 | 3.11 -0.03 -0.50 | -0.02 0.02 -0.01 | 0.00 0.01 | 2.88 2.88"]}, "curves_in_HSE06": {"columns": "x | Q in u½Å | the cell's energy in eV above its own minimum, of P_C–V_Si(+1) | of P_C–V_Si(0). Brackets mark a point that the curve leaves out, as one charge's electrons are changing their state there or before it, and a dash one that wasn't obtained.", "points": ["-2.92 | -2.32 | 2.602 | (4.275)", "-2.16 | -1.71 | 1.404 | (3.012)", "-1.43 | -1.13 | 0.606 | 1.801", "-0.70 | -0.55 | 0.143 | 0.884", "0.00 | 0.00 | 0.000 | 0.305", "0.25 | 0.20 | 0.018 | 0.171", "0.50 | 0.40 | 0.071 | 0.076", "0.75 | 0.59 | 0.160 | 0.019", "1.00 | 0.79 | 0.283 | 0.000", "1.68 | 1.33 | (0.685) | 0.138", "2.42 | 1.92 | – | 0.596", "3.18 | 2.52 | – | 1.396", "3.99 | 3.16 | – | 2.596"]}, "host_crystal": {"primitive_cell_Å": ["3.0779 0.0000 0.0000", "-1.5390 2.6655 0.0000", "0.0000 0.0000 10.0772"], "supercell_matrix": [[0, 4, 0], [2, -1, -1], [-5, -2, 0]], "nearest_image_Å": 12.3, "means_over_directions_in_r²SCAN": {"optical_permittivity": 6.64, "static_permittivity": 10.0, "mean_longitudinal_optical_phonon_meV": 121}, "masses_of_one_band_and_valley_in_HSE06": {"electron": {"density_of_states": 0.35, "harmonic_mean": 0.34}, "hole": {"density_of_states": 1.6, "harmonic_mean": 0.68}}}, "run_times": ["HSE06 relaxation and search for lower electronic states in our DFT code, 3 runs (160 atoms): 26 to 57 s each on one H100.", "HSE06 in our DFT code: both charges' relaxations, the points of both curves, and the searches for lower electronic states (160 atoms): 226 s on one H100.", "HSE06 relaxation of the perfect supercell, and band edges in the primitive cell, in our DFT code (160 atoms): 12 s on one H200.", "HSE06 electron–phonon couplings with the band edges in our DFT code (160 atoms): 161 s on one H100.", "DD-r²SCAN in our DFT code: both charges' relaxations, the points of both curves, and the searches for lower electronic states (160 atoms): 256 s on one H100.", "DD-r²SCAN relaxation of the perfect supercell, and band edges in the primitive cell, in our DFT code (160 atoms): 15 s on one H100.", "HISS in our DFT code: both charges' relaxations, the points of both curves, and the searches for lower electronic states (160 atoms): 284 s on one H100.", "HISS relaxation of the perfect supercell, and band edges in the primitive cell, in our DFT code (160 atoms): 33 s on one H200.", "r²SCAN in our DFT code: both charges' relaxations, the points of both curves, and the searches for lower electronic states (160 atoms): 1,466 s on 32 vCPUs (AMD EPYC 9755).", "r²SCAN relaxation of the perfect supercell, and band edges in the primitive cell, in our DFT code (160 atoms): 17 s on 32 vCPUs (AMD EPYC)."]}